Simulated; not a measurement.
{"formula": "BaAlPbH", "space_group": "P3m1", "property": "refractive index and optical absorption", "method": {"name": "r²SCAN with spin–orbit coupling, by independent particles, with the shift that would give HSE06's gap without the coupling, and without excitons, local fields or phonons", "program": "dft", "known_error": "In our tests it missed 15 measured gaps of compounds of Tl, Pb or Bi by 0.4 eV on average, mostly too low, and eight refractive indices were 4% too high."}, "notes": ["Each transition is smeared by 0.1 eV, which limits how well an onset is placed.", "The remaining notes are on the crystal's structure and ground state.", "The ground state's two gaps alone don't show whether spin–orbit coupling has inverted the bands.", "Without spin–orbit coupling, the gap in r²SCAN+rVV10 of a compound of Pb, Bi or Po can be far wider than the real one, as it is in PbTe and Bi₂Te₃.", "With spin–orbit coupling a gap in r²SCAN+rVV10 is usually too narrow, unless the bands are inverted, so it needn't be nearer the real one than the gap without."], "caution": "Some of these results are doubtful; see the notes after them.", "values": {"refractive_index_at_long_wavelengths": 3.95, "electronic_permittivity": 15.6, "refractive_index_at_589_nm": 4.37, "refractive_index_at_589_nm_by_polarisation": {"across c": 4.55, "along c": 4.05}, "birefringence_at_long_wavelengths": 0.932, "birefringence_at_589_nm": 0.501, "abbe_number": null, "onset_of_direct_absorption_at_1_per_μm_eV": 0.61, "onset_above_band_gap_eV": 0.15, "onset_of_direct_absorption_at_10_per_μm_eV": 1.41, "direct_absorption_at_589_nm_per_μm": 36, "efficiency_of_an_ideal_solar_cell_0.5_μm_thick_by_direct_absorption_percent": 11.7}, "structure": {"cell": {"a": 4.639, "c": 5.322}, "sites": [["Ba", "1a", 0, 0, 0], ["Al", "1b", "1/3", "2/3", 0.4257], ["Pb", "1c", "2/3", "1/3", 0.5536], ["H", "1b", "1/3", "2/3", 0.1036]], "relaxed_in": "r²SCAN+rVV10", "starting_structure": "a calculated one, made by putting other elements into a structure from the Materials Project or the Crystallography Open Database and relaxing it with the learned potential PET-OMat"}, "ground_state": {"method": "r²SCAN+rVV10", "program": "dft", "energy_above_hull_meV_per_atom": 0, "magnetic_order": "none"}, "notes_on_the_results": {"notes": ["Every transition is moved up by 0.13 eV, which without the coupling would make the least direct gap 0.82 eV, as in HSE06. The coupling narrows r²SCAN's least direct gap by 0.36 eV, to 0.33 eV, which the shift makes 0.46 eV. It narrows r²SCAN's band gap by 0.36 eV, and the same change turns the 0.82 eV in HSE06 into 0.46 eV.", "Some polarisation reaches 1 per μm at 0.58 eV, and at 1.31 eV all of them do, a spread of 0.74 eV. By axis, it is first reached at 0.58 eV across c and 1.31 eV along c.", "Up to 7 eV, the mean ε₂, smoothed by 0.1 eV, has a peak of 22 at 2.6 eV.", "Light of 589 nm lies above the direct gap, so the index there is the real part of a complex one, which we haven't tested and which can change fast with the wavelength. The mean index doesn't rise from 656 nm to 486, where it is 4.50 and 4.28, so it has no Abbe number.", "Sunlight (AM1.5G) offers 66.8 mA/cm² above the band gap of 0.46 eV, of which a film 500 nm thick on a mirror, with no reflection at its front, absorbs 61.5. With only the radiative loss of a perfect absorber with that gap, a film's efficiency would be 11.7%.", "Without the coupling, by the same functional and shift, absorption would reach 1 per μm at 0.89 eV, which is 0.07 eV above its band gap of 0.82 eV; the spread between polarisations would be 0.60 eV; at 589 nm the absorption would be 29 per μm and the index 4.97; a film's efficiency would be 25.4%.", "The coupling could be strong enough here to have inverted the bands, which this crystal's symmetry wouldn't show. If it has, this isn't an ordinary insulator's spectrum."]}, "run_times": {"this_property": ["r²SCAN single point, 2 runs (4 atoms): 4 s (5×5×5 k-mesh) and 6 s (448 k-points) on 4 vCPUs (AMD EPYC).", "r²SCAN single point with band energies, 2 runs (4 atoms, 288 k-points): 6 s (bands at 3 k-points) and 11 s (bands at 132 k-points) on 4 vCPUs (AMD EPYC).", "HSE06 single point (4 atoms, 144 k-points): 7 s on 16 vCPUs (Intel Xeon).", "r²SCAN+SOC single point with band energies (4 atoms, 144 k-points, with a search for the band edges over many further k-points): 7 s on 16 vCPUs (AMD EPYC).", "r²SCAN+SOC ground state and band symmetries (4 atoms, 6×6×6 k-mesh): 14 s on 16 vCPUs (Intel Xeon).", "r²SCAN+SOC single point with independent-particle optics (4 atoms, 288 k-points, 36,000-point k-mesh for the optics, 76 bands): 6.8 min on 16 vCPUs (Intel Xeon).", "r²SCAN single point with independent-particle optics (4 atoms, 288 k-points, 36,000-point k-mesh for the optics, 38 bands): 61 s on 16 vCPUs (Intel Xeon).", "r²SCAN single point with independent-particle optics (4 atoms, 448 k-points, 38 bands, k·p interpolation between the k-points): 37 s on 4 vCPUs (AMD EPYC).", "Together these used 2.3 vCPU-hours."]}}